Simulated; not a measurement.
{"formula": "BaSrTeSe", "space_group": "R3m", "property": "piezoelectric response", "method": {"name": "r²SCAN+rVV10, from the Berry phases and stresses of strained cells, the Born charges and the vibrations at Γ, at 0 K, with the response to a field in r²SCAN", "program": "dft", "known_error": "In our tests of r²SCAN on three crystals like wurtzite, d₃₃ was 2 to 20% from the measured one, and a soft crystal's coefficients, or those whose electrons' and atoms' parts largely cancel, can be much further off."}, "notes": ["The coefficients are the independent ones of one domain, in Voigt's notation, with x along a and y in the plane of a and b. e is for a held strain, and d for a free crystal. Both change sign in the inverted crystal.", "The values leave out spin–orbit coupling.", "The remaining notes are on the crystal's structure and ground state.", "The gap in r²SCAN+rVV10 is typically 20 to 30% too narrow, by our tests.", "With spin–orbit coupling a gap in r²SCAN+rVV10 is usually too narrow, so it needn't be nearer the real one than the gap without."], "caution": "Some of these results are doubtful; see the notes after them.", "values": {"largest_longitudinal_e_C_per_m2": 0.08, "largest_longitudinal_d_pC_per_N": 1.1, "largest_shear_d_pC_per_N": 2.0, "size_of_hydrostatic_d_pC_per_N": 0.8, "largest_longitudinal_g_mV_m_per_N": 10.9, "largest_thickness_coupling_k2_percent": 0.1, "largest_shear_thickness_coupling_k2_percent": 0.1, "largest_clamped_film_e31f_C_per_m2": 0.05, "largest_harvesting_figure_GPa": 0.03, "e_C_per_m2": {"e15": 0.04, "e22": -0.04, "e31": 0.05, "e33": -0.01}, "d_pC_per_N": {"d15": 0.9, "d22": -0.7, "d31": 0.9, "d33": -1.0}, "elastic_constants_GPa": {"C11": 66.8, "C12": 20.2, "C13": 27.9, "C33": 60.7, "C44": 32.1, "C14": 10.8}}, "structure": {"cell": {"a": 4.682, "c": 23.055}, "sites": [["Ba", "3a", 0, 0, 0], ["Sr", "3a", 0, 0, 0.49], ["Te", "3a", 0, 0, 0.2403], ["Se", "3a", 0, 0, 0.749]], "relaxed_in": "r²SCAN+rVV10", "starting_structure": "a calculated one from the Alexandria database"}, "ground_state": {"method": "r²SCAN+rVV10", "program": "dft", "energy_above_hull_meV_per_atom": 39, "magnetic_order": "none"}, "notes_on_the_results": {"notes": ["The longitudinal e is largest in size along (x, y, z) = (0.00, −0.90, 0.44), at +0.08 C/m². Of that, −0.01 comes from the electrons with the atoms held, and +0.09 from the atoms' shifts, to which the vibration at 119 cm⁻¹ (42% Se and 39% Sr, by kinetic energy) gives +0.12.", "A plate's most nearly longitudinal thickness vibration has a coupling k² of up to 0.1%, with the plate's normal along (x, y, z) = (0.00, −0.93, 0.37). Along it, the static permittivity with the cell held is 11.0, and the stiffness against stretching is 85 GPa. A shear thickness vibration's k² is up to 0.1%, with the normal along a. Its motion is along (x, y, z) = (0.00, 0.56, 0.83), with an e of 0.06 C/m² in size and a stiffness at zero field of 39.4 GPa. The static permittivity along that normal is 11.0.", "In a film that its substrate holds in the plane, the transverse coefficient e₃₁,f, which is the charge on its faces for a stretch in the plane, is up to 0.05 C/m² in size, with the film's normal along (x, y, z) = (0.00, 0.18, 0.98). With that normal, e₃₁,f is +0.05 C/m² for any stretch in the plane. Of the +0.05, 0.00 comes from the electrons with the atoms held, and +0.05 from the atoms' shifts, to which the vibration at 112 cm⁻¹ (46% Te and 43% Ba, by kinetic energy) gives +0.04. The harvesting figure e₃₁,f²/ε is under 0.1 GPa.", "In size, the largest longitudinal d is 1.1 pC/N, along (x, y, z) = (0.00, −0.93, 0.36). The largest voltage coefficient g of a plate with electrodes on its faces, which is d over the free crystal's permittivity, both along its normal, is 10.9 mV m/N, along (x, y, z) = (0.00, −0.93, 0.36). The largest shear coefficient of any cut is 2.0 pC/N in size, with the field along (x, y, z) = (0.00, −0.58, 0.81), and the shear in a plane that contains the field. The hydrostatic coefficient, which is the polarisation that an equal pressure on all sides gives, is 0.8 pC/N in size. For a field along the polar axis, in whichever sense gives the larger result, the least of the three principal strain coefficients is −0.9 pC/N.", "No total e here reaches 0.1 C/m², and two programs' values can differ by 0.02 C/m², so e and the figures that follow from it are rough."]}, "run_times": {"this_property": ["r²SCAN+rVV10 finite-difference Γ-point phonons with their ground state (4 atoms, 108 k-points): 14 s on 16 vCPUs (AMD EPYC).", "r²SCAN DFPT permittivity and Born charges with their ground state (4 atoms, 108 k-points, further k-points of its own for the field's response): 67 s on 4 vCPUs (Intel Xeon).", "r²SCAN+rVV10 single point with Berry-phase polarisation, 5 runs (4 atoms, 6×6×6 k-mesh): 14 to 29 s each on 4 vCPUs (Intel Xeon), summing to 2.0 min.", "Together these used 16 vCPU-minutes."]}}